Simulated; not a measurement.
{"formula": "YAl3", "space_group": "R-3m", "property": "shifts of the vibrations at Γ with pressure", "method": {"name": "harmonic modes at Γ, from force constants by perturbation theory in r²SCAN, in cells with 2% less and more volume, with the shape and atoms relaxed", "program": "The DFT code, with our own scripts for the modes and their slopes", "known_error": "In our only test on a metal, Sb, the slope was nearly twice the measured one, while in 14 insulators without moments, half of 62 measured slopes, all under 10 cm⁻¹ per GPa, were met within 0.4."}, "notes": ["A Grüneisen parameter is −d ln ν/d ln V, and a slope is that times the frequency over the bulk modulus, both at zero pressure and 0 K.", "In our tests, two codes' Grüneisen parameters differed by up to 0.15 for lines above 170 cm⁻¹, and mostly by up to 0.4 for those from 90 to 150, and none under 90 was compared. For a line near 90 cm⁻¹ that pressure softens fast, they were −5.9 and −4.4.", "In our tests on 20 non-magnetic metals in r²SCAN, 1.5 times the k-points along each axis changed the highest line's Grüneisen parameter by 3% or less in 18, and by 10 and 14% in the other two.", "The k-points can move a metal's low modes far: in our tests a denser mesh raised one by half in one metal, and made a large imaginary one real in another.", "The remaining notes are on the crystal's structure and ground state.", "A real form can lie above another if it is made at high pressure or temperature. DFT can also misrank two forms, as r²SCAN puts rutile above anatase, and hcp Co above bcc."], "caution": "Some of these results are doubtful; see the notes after them.", "structure": {"cell": {"a": 6.199, "c": 20.994}, "sites": [["Y", "3a", 0, 0, 0], ["Y", "6c", 0, 0, 0.2173], ["Al", "9e", 0.5, 0, 0], ["Al", "18h", 0.1448, 0.8552, 0.5566]], "relaxed_in": "r²SCAN", "starting_structure": "a calculated one from the Materials Project"}, "values": {"highest_mode_slope_cm-1_per_GPa": 2.5, "highest_mode_gruneisen_parameter": 0.59, "least_gruneisen_parameter_of_modes_from_50_cm-1": 0.59, "modes": [{"frequency_cm-1": 126, "symmetry": "A2u", "allowed_in": "infrared", "gruneisen_parameter": 1.1, "slope_cm-1_per_GPa": 1.9, "kinetic_energy_and_motion": "Y 89%"}, {"frequency_cm-1": 140, "symmetry": "Eu", "allowed_in": "infrared", "gruneisen_parameter": 1.5, "slope_cm-1_per_GPa": 2.9, "kinetic_energy_and_motion": "Y 59%, Al 41%"}, {"frequency_cm-1": 145, "symmetry": "Eg", "allowed_in": "Raman", "gruneisen_parameter": 1.4, "slope_cm-1_per_GPa": 2.7, "kinetic_energy_and_motion": "Y 88%"}, {"frequency_cm-1": 152, "symmetry": "Eu", "allowed_in": "infrared", "gruneisen_parameter": 1.4, "slope_cm-1_per_GPa": 2.8, "kinetic_energy_and_motion": "Al 74%, Y 26%"}, {"frequency_cm-1": 154, "symmetry": "A2u", "allowed_in": "infrared", "gruneisen_parameter": 3.7, "slope_cm-1_per_GPa": 7.5, "kinetic_energy_and_motion": "Al 91%"}, {"frequency_cm-1": 166, "symmetry": "A1g", "allowed_in": "Raman", "gruneisen_parameter": 1.3, "slope_cm-1_per_GPa": 2.8, "kinetic_energy_and_motion": "Y 90%"}, {"frequency_cm-1": 206, "symmetry": "Eg", "allowed_in": "Raman", "gruneisen_parameter": 0.95, "slope_cm-1_per_GPa": 2.6, "kinetic_energy_and_motion": "Al 98%"}, {"frequency_cm-1": 224, "symmetry": "Eu", "allowed_in": "infrared", "gruneisen_parameter": 1.35, "slope_cm-1_per_GPa": 4.0, "kinetic_energy_and_motion": "Al 86%"}, {"frequency_cm-1": 226, "symmetry": "A2g", "allowed_in": "neither Raman nor infrared", "gruneisen_parameter": 1.61, "slope_cm-1_per_GPa": 4.8, "kinetic_energy_and_motion": "Al 100%"}, {"frequency_cm-1": 228, "symmetry": "A1u", "allowed_in": "neither Raman nor infrared", "gruneisen_parameter": 1.6, "slope_cm-1_per_GPa": 4.8, "kinetic_energy_and_motion": "Al 100%"}, {"frequency_cm-1": 228, "symmetry": "Eg", "allowed_in": "Raman", "gruneisen_parameter": 1.43, "slope_cm-1_per_GPa": 4.4, "kinetic_energy_and_motion": "Al 100%"}, {"frequency_cm-1": 244, "symmetry": "A1u", "allowed_in": "neither Raman nor infrared", "gruneisen_parameter": 1.64, "slope_cm-1_per_GPa": 5.3, "kinetic_energy_and_motion": "Al 100%"}, {"frequency_cm-1": 248, "symmetry": "Eu", "allowed_in": "infrared", "gruneisen_parameter": 1.28, "slope_cm-1_per_GPa": 4.2, "kinetic_energy_and_motion": "Al 75%, Y 25%"}, {"frequency_cm-1": 249, "symmetry": "A2u", "allowed_in": "infrared", "gruneisen_parameter": 1.7, "slope_cm-1_per_GPa": 5.6, "kinetic_energy_and_motion": "Al 71%, Y 29%"}, {"frequency_cm-1": 260, "symmetry": "Eu", "allowed_in": "infrared", "gruneisen_parameter": 1.41, "slope_cm-1_per_GPa": 4.9, "kinetic_energy_and_motion": "Al 93%"}, {"frequency_cm-1": 277, "symmetry": "A1g", "allowed_in": "Raman", "gruneisen_parameter": 1.39, "slope_cm-1_per_GPa": 5.1, "kinetic_energy_and_motion": "Al 93%"}, {"frequency_cm-1": 286, "symmetry": "A2u", "allowed_in": "infrared", "gruneisen_parameter": 1.41, "slope_cm-1_per_GPa": 5.4, "kinetic_energy_and_motion": "Al 84%, Y 16%"}, {"frequency_cm-1": 292, "symmetry": "Eu", "allowed_in": "infrared", "gruneisen_parameter": 1.51, "slope_cm-1_per_GPa": 5.9, "kinetic_energy_and_motion": "Al 91%"}, {"frequency_cm-1": 300, "symmetry": "Eg", "allowed_in": "Raman", "gruneisen_parameter": 1.3, "slope_cm-1_per_GPa": 5.2, "kinetic_energy_and_motion": "Al 90%"}, {"frequency_cm-1": 311, "symmetry": "Eu", "allowed_in": "infrared", "gruneisen_parameter": 1.26, "slope_cm-1_per_GPa": 5.2, "kinetic_energy_and_motion": "Al 92%"}, {"frequency_cm-1": 315, "symmetry": "A2u", "allowed_in": "infrared", "gruneisen_parameter": 0.74, "slope_cm-1_per_GPa": 3.1, "kinetic_energy_and_motion": "Al 96%"}, {"frequency_cm-1": 318, "symmetry": "A1g", "allowed_in": "Raman", "gruneisen_parameter": 0.59, "slope_cm-1_per_GPa": 2.5, "kinetic_energy_and_motion": "Al 97%"}], "bulk_modulus_GPa": 75, "percent_change_of_axes_for_1_percent_of_volume": {"a": 0.4, "c": 0.21}}, "ground_state": {"method": "r²SCAN", "program": "dft", "energy_above_hull_meV_per_atom": 8, "magnetic_order": "none"}, "notes_on_the_results": {"notes": ["If it's really a metal, free electrons largely hide the infrared lines.", "A separate calculation of its harmonic spectrum, by frozen waves, found no imaginary mode at its own wavevectors.", "The remaining notes are on the crystal's structure and ground state.", "The crystal lies 8 meV per atom above another structure of this formula, one from the Materials Project in space group P6_3/mmc."]}, "run_times": {"this_property": ["r²SCAN relaxation in a fixed cell, 5 runs (12 atoms, 448 k-points): from 7 s (1 step) to 19 s (3 steps) on 16 vCPUs (Intel Xeon), summing to 56 s.", "r²SCAN DFPT Γ-point phonons with their ground state, 3 runs (12 atoms, 448 k-points): 4.6 to 10 min each on 16 vCPUs (Intel Xeon), summing to 19 min.", "Together these used 5.4 vCPU-hours."]}}